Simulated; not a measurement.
{"formula": "Mg3PN", "space_group": "P4/mbm", "property": "band gap under pressure", "method": {"name": "r²SCAN, from cells of slightly less and more volume with the shape and atoms relaxed, at 0 K", "program": "dft", "known_error": "In our tests of r²SCAN on nine mostly stiff crystals without moments, the gap's dE/d ln V was on average 1.0 eV from the measured one and its dE/dP 7 meV per GPa, though a soft crystal's error per GPa can be many times that."}, "notes": ["The remaining notes are on the crystal's structure and ground state.", "The gap in r²SCAN is typically 20 to 30% too narrow, by our tests."], "caution": "Some of these results are doubtful; see the notes after them.", "values": {"gap_slope_with_pressure_meV_per_GPa": -2.4, "gap_slope_with_log_volume_eV": 0.24, "least_direct_gap_slope_with_log_volume_eV": 0.24, "hydrostatic_bulk_modulus_GPa": 98.8}, "structure": {"cell": {"a": 5.858, "c": 4.184}, "sites": [["Mg", "2a", 0, 0, 0], ["Mg", "4h", 0.2059, 0.7059, 0.5], ["P", "2d", 0, 0.5, 0], ["N", "2b", 0, 0, 0.5]], "relaxed_in": "r²SCAN", "starting_structure": "a calculated one from the Open Quantum Materials Database"}, "ground_state": {"method": "r²SCAN", "program": "dft", "energy_above_hull_meV_per_atom": 0, "band_gap_eV": 1.97, "magnetic_order": "none"}, "notes_on_the_results": {"notes": ["With 2% less and more volume (steps of 0.02 in ln V), and the shape and atoms relaxed, the pressure changes by +2.06 and −1.90 GPa, which is a bulk modulus of 98.8 GPa. Each 1% of volume changes a by 0.35% and c by 0.30%.", "The r²SCAN gap changes by −7 meV when squeezed and by +3 meV when stretched, so dE/d ln V is 0.24 eV and dE/dP is −2.4 meV per GPa. The two sides differ, so that slope is rough.", "The gap stays direct, so the least direct gap has nearly the same slope.", "A slope of under 1 eV in the volume is within the method's error, so even its sign is unsure."]}, "run_times": {"this_property": ["r²SCAN relaxation in a fixed cell, 5 runs (10 atoms, 300 k-points): from 5 s (1 step) to 9 s (3 steps) on 16 vCPUs (AMD EPYC), summing to 37 s.", "r²SCAN single point with band energies, 3 runs (10 atoms, 72 k-points, bands at 58 k-points): 8 to 9 s each on 4 vCPUs (AMD EPYC), summing to 25 s.", "Together these used 12 vCPU-minutes."]}}